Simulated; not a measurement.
{"formula": "Mg2Sb", "space_group": "C2/m", "property": "plasma frequency and Fermi velocity", "method": {"name": "r²SCAN", "program": "The DFT code and BoltzTraP2 26.3.1", "known_error": "In our tests on 28 metals, its plasma frequencies missed the measured ones by 13% in the median and were mostly too high, most of all in the magnets Fe and FeSn, at 1.7 and 2.6 times the measured."}, "notes": ["BoltzTraP2 interpolated the bands from 424 irreducible k-points. The sums over the Fermi surface are at 300 K, without spin–orbit coupling. The plasma frequency is Drude's, unscreened. All electrons are taken to have one mean free path λ, which isn't calculated. Correlations that make electrons heavier are left out."], "caution": "The crystal's structure or ground state is in some doubt; see the notes after the results.", "structure": {"cell": {"a": 6.273, "b": 6.281, "c": 7.313, "beta": 95.92}, "sites": [["Mg", "4g", 0, 0.2431, 0], ["Mg", "4i", 0.2739, 0, 0.333], ["Sb", "4i", 0.2424, 0, 0.7295]], "relaxed_in": "r²SCAN", "starting_structure": "a calculated one from the Alexandria database"}, "values": {"plasma_frequency_eV": 5.24, "rms_fermi_velocity_1e5_m_per_s": 8.99, "resistivity_times_mean_free_path_1e-16_ohm_m2": 17.0, "lowest_plasma_frequency_eV": 3.61, "highest_plasma_frequency_eV": 6.1, "resistivity_times_mean_free_path_along_best_axis_1e-16_ohm_m2": 13.0, "resistivity_times_mean_free_path_along_worst_axis_1e-16_ohm_m2": 31.7}, "ground_state": {"method": "r²SCAN", "program": "dft", "energy_above_hull_meV_per_atom": 140, "magnetic_order": "none"}, "notes_on_the_results": {"notes": ["The plasma frequency is 6.10 eV at 21° from a, 5.67 along b and 3.61 at 16° from [101], with a root mean square of 5.24. On their own k-mesh, these sums have 0.31 states per eV and atom at the Fermi level.", "The resistivity times λ is 13.0 × 10⁻¹⁶ Ω m² at 21° from a, 14.8 along b and 31.7 at 16° from [101], with a harmonic mean of 17.0.", "The remaining notes are on the crystal's structure and ground state.", "Another structure of this formula, one built by analogy in space group I4/mmm, lies 64 meV per atom below the crystal."]}, "run_times": {"this_property": ["r²SCAN single point with band energies (6 atoms, 324 k-points, bands at 138 k-points): 24 s on 4 vCPUs (Intel Xeon).", "r²SCAN single point with band energies, 2 runs (6 atoms, 324 k-points): 10 s (bands at 424 k-points) and 11 s (bands at 320 k-points) on 16 vCPUs (Intel Xeon).", "BoltzTraP2, band interpolation and Boltzmann transport, 2 runs (6 atoms, 4 bands): 8 s (424 irreducible k-points) and 9 s (138 irreducible k-points) on 4 vCPUs (Intel Xeon).", "Together these used 8.3 vCPU-minutes."]}}